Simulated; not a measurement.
{"formula": "Ga2Al2GeO8", "space_group": "C2/m", "property": "dielectric response", "method": {"name": "r²SCAN perturbation theory, at 0 K", "program": "dft", "known_error": "In our tests against measurements, in r²SCAN, electronic permittivities of main-group and closed-shell compounds were typically 4% too high (65 crystals), and static ones under 20 were 4% off (85, mostly measured at room temperature)."}, "notes": ["The indices and the reflectance, at normal incidence, hold well below the gap and above the vibrations, and the polarisability is by Clausius and Mossotti's relation. A single permittivity is a mean over directions, and the single index and the reflectance follow from the mean electronic permittivity. The principal indices are listed lowest first, and the birefringence is their spread.", "Tensors have x along a and y in the plane of a and b, and a Born tensor is that of the atom at its site's listed position, with a row for each direction of the field. An element's sites are numbered in the structure's order.", "The listed frequencies are harmonic, at Γ and transverse, with each degenerate set given once. Stability away from Γ wasn't calculated.", "The remaining notes are on the crystal's structure and ground state.", "The gap in r²SCAN is typically 20 to 30% too narrow, by our tests."], "values": {"static_permittivity": 8.98, "electronic_permittivity": 3.31, "ionic_permittivity": 5.67, "refractive_index": 1.82, "principal_refractive_indices": [1.782, 1.835, 1.843], "birefringence": 0.061, "reflectance_below_the_gap": 0.085, "electronic_polarisability_Å3_per_formula_unit": 13.9, "static_permittivity_tensor": [[8.2, 0, -0.3], [0, 9.62, 0], [-0.3, 0, 9.13]], "electronic_permittivity_tensor": [[3.2, 0, -0.06], [0, 3.4, 0], [-0.06, 0, 3.35]], "born_charges_e": [{"site": "Ga", "mean": 2.8, "tensor": [[2.81, 0, -0.32], [0, 2.86, 0], [-0.1, 0, 2.74]]}, {"site": "Al", "mean": 3.13, "tensor": [[3.25, 0, -0.05], [0, 3.11, 0], [0.03, 0, 3.04]]}, {"site": "Ge", "mean": 3.85, "tensor": [[2.92, 0, 0.33], [0, 4.6, 0], [-0.43, 0, 4.03]]}, {"site": "O1", "mean": -1.92, "tensor": [[-2.32, 0, 0.32], [0, -2.17, 0], [0.2, 0, -1.26]]}, {"site": "O2", "mean": -1.97, "tensor": [[-1.55, 0, -0.44], [0, -2.03, 0], [-0.37, 0, -2.33]]}, {"site": "O3", "mean": -2.04, "tensor": [[-2.0, 0, -0.11], [0, -1.87, 0], [-0.25, 0, -2.25]]}, {"site": "O4", "mean": -1.94, "tensor": [[-1.65, 0, 0.43], [0, -2.19, 0], [0.69, 0, -1.96]]}], "infrared_active_frequencies_cm-1": [144, 175, 217, 240, 265, 330, 364, 410, 425, 460, 488, 498, 593, 609, 693, 694, 750, 793], "permittivity_that_each_adds": [0.06, 0.21, 0.19, 0.44, 0.31, 0.16, 0.09, 0.45, 1.38, 0.18, 0.85, 0.18, 0.21, 0.56, 0.22, 0.15, 0.0, 0.03], "other_optical_frequencies_cm-1": [118, 173, 194, 265, 265, 297, 395, 400, 410, 441, 488, 545, 587, 643, 691, 693, 777, 845], "highest_polar_longitudinal_frequency_cm-1": 851}, "structure": {"cell": {"a": 11.919, "b": 2.943, "c": 9.282, "beta": 125.06}, "sites": [["Ga", "4i", 0.4603, 0, 0.2836], ["Al", "4i", 0.2438, 0, 0.6362], ["Ge", "2a", 0, 0, 0], ["O", "4i", 0.1155, 0, 0.6905], ["O", "4i", 0.1596, 0, 0.2228], ["O", "4i", 0.3517, 0, 0.5364], ["O", "4i", 0.4339, 0, 0.0677]], "relaxed_in": "r²SCAN", "starting_structure": "a calculated one from the Open Quantum Materials Database"}, "ground_state": {"method": "r²SCAN", "program": "dft", "energy_above_hull_meV_per_atom": 5, "magnetic_order": "none"}, "notes_on_the_results": {"notes": ["Of the 5.67 that the ions add to the mean permittivity, 1.38 comes from the vibration at 425 cm⁻¹ (kinetic energy 74% O, 15% Al and 10% Ge), 0.85 from that at 488 cm⁻¹ (67% O and 25% Al) and 0.56 from that at 609 cm⁻¹ (74% O and 20% Al). The lowest vibration that adds 0.1 or more is at 175 cm⁻¹ (41% Ge, 29% Ga and 22% O), and adds 0.21. The polar vibrations' mean frequency, weighted by what each adds and taken over inverse squares, is 360 cm⁻¹. That leaves out those under 175 cm⁻¹, which together add only 0.06.", "The lowest optical vibration's kinetic energy is 83% Ga and 16% O, and the highest one's 90% O.", "The structure's symmetry forbids piezoelectricity."]}, "run_times": {"this_property": ["r²SCAN DFPT Γ-point phonons, permittivity and Born charges with their ground state (13 atoms, 81 k-points, further k-points of its own for the field's response): 25 s on 16 vCPUs (AMD EPYC)."]}}